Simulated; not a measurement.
{"formula": "TaS3", "space_group": "P2_1/m", "property": "band gap", "method": {"name": "HSE06, without phonons or spin–orbit coupling, but for the values that name the coupling", "program": "dft", "known_error": "In our tests HSE06 closed several narrow gaps, of up to 0.3 eV, and an optical one of 0.75 eV. A zero can also be false where the real crystal has a lower symmetry."}, "notes": ["The calculation keeps the crystal's symmetry, so it could miss a gap that needs orbitals or charges to order, or atoms to pair.", "The remaining notes are on the crystal's structure and ground state.", "A crystal with this formula and space group has been made, but this one began from another, predicted structure, and needn't have the same arrangement of atoms."], "structure": {"cell": {"a": 4.934, "b": 3.342, "c": 8.842, "beta": 97.86}, "sites": [["Ta", "2e", 0.2087, 0.25, 0.3314], ["S", "2e", 0.0757, 0.25, 0.8271], ["S", "2e", 0.585, 0.25, 0.8277], ["S", "2e", 0.7387, 0.25, 0.4538]], "relaxed_in": "r²SCAN+rVV10", "starting_structure": "a calculated one from the Alexandria database"}, "values": {"band_gap_eV": 0.0, "band_gap_with_spin_orbit_eV": 0.0}, "measured": ["Measured on TaS3 (orthorhombic, C2221): band gap 0.14 eV (Peierls (CDW) gap, low-temperature state below 215 K, resistivity vs temperature).", "Measured on TaS3 (orthorhombic, C2221): band gap 0.14 eV (Peierls (CDW) gap 2Δ, below the Peierls transition, resistivity)."], "ground_state": {"method": "r²SCAN+rVV10", "program": "dft", "energy_above_hull_meV_per_atom": 46, "band_gap_eV": 0.0, "band_gap_with_spin_orbit_eV": 0.0, "magnetic_order": "none"}, "notes_on_the_results": {"notes": ["When HSE06 is made self-consistent with spin–orbit coupling, there is still no gap.", "The remaining notes are on the crystal's structure and ground state.", "The crystal lies 46 meV per atom above another structure of this formula, a measured one (COD 4514335) in space group P2_1/m too but with its atoms arranged differently."]}, "run_times": {"this_property": ["HSE06 single point with band energies (8 atoms, 120 k-points, bands at 11 k-points): 16 s on 16 vCPUs (AMD EPYC).", "HSE06 single point (8 atoms, 120 k-points): 12 s on 16 vCPUs (AMD EPYC).", "r²SCAN+SOC single point with band energies (8 atoms, 180 k-points, with a search for the band edges over many further k-points): 14 s on 16 vCPUs (AMD EPYC).", "HSE06+SOC single point with band energies (8 atoms, 120 k-points, bands at 4 k-points): 2.2 min on 16 vCPUs (AMD EPYC).", "r²SCAN single point (8 atoms, 72 k-points): 6 s on 4 vCPUs (AMD EPYC).", "r²SCAN single point (8 atoms, 648 k-points): 6 s on 16 vCPUs (AMD EPYC).", "r²SCAN single point with band energies (8 atoms, 320 k-points, bands at 432 k-points): 9 s on 16 vCPUs (AMD EPYC).", "Together these used 51 vCPU-minutes."]}}